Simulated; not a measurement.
{"formula": "Nb3Ga2", "space_group": "P4/mbm", "property": "pair of antisites", "of": {"defect": "Ga and Nb on each other's sites", "charge": 0}, "method": {"name": "r²SCAN supercell, relaxed in a fixed cell", "program": "dft", "known_error": "It wasn't checked against measurement; in our tests larger cells changed it by up to 0.52 eV, and may change it by more where the two atoms aren't neighbours or leave their sites."}, "notes": ["Two nearby atoms of unlike elements, from among Ga and Nb, were exchanged in a supercell of 60 atoms that repeats every 9.8 Å, and all atoms were relaxed in the fixed cell.", "An element's sites are numbered in the order in which the structure lists them."], "values": {"energy_to_exchange_two_nearby_atoms_eV": 3.72}, "structure": {"cell": {"a": 6.904, "c": 3.511}, "sites": [["Nb", "2a", 0, 0, 0], ["Nb", "4h", 0.1758, 0.6758, 0.5], ["Ga", "4g", 0.3746, 0.8746, 0]], "relaxed_in": "r²SCAN", "starting_structure": "a measured one from the Crystallography Open Database"}, "ground_state": {"method": "r²SCAN", "program": "dft", "energy_above_hull_meV_per_atom": 0, "magnetic_order": "none"}, "notes_on_the_results": {"notes": ["The cheapest pair is Ga–Nb1 (2.73 Å), whose exchange takes 3.72 eV.", "The mean distance to the atoms that were nearest to each site goes from 2.63 to 2.68 Å with Nb on Ga's site (2 Ga and 3 Nb, which end at 2.60 to 2.82 Å) and from 2.73 to 2.75 Å with Ga on Nb1's site (1 Nb and 3 Ga).", "A learned potential (PET-OMat) gave DFT its first guesses, and found no other low minimum by pushing the atoms around this pair, leaving aside any in which it goes back. Also relaxed: Ga–Nb2 (2.62 Å), 0.62 eV higher; Ga–Nb2 (2.74 Å), 0.69 eV higher. That comparison is only on the relaxation's coarser k-points."]}, "run_times": {"this_property": ["The learned potential PET-OMat, relaxations of a supercell with an antisite pair (60 atoms, 3 defect positions): 27 s on 16 vCPUs (AMD EPYC).", "r²SCAN relaxation in a fixed cell, 4 runs (60 atoms, 3×3×3 k-mesh): from 51 s (4 steps) to 99 s (6 steps) on 16 vCPUs (AMD EPYC), summing to 5.0 min.", "r²SCAN single point, 7 runs (60 atoms): from 93 s (3×3×3 k-mesh, spin-polarised) to 2.7 min (150 k-points) on 16 vCPUs, summing to 16 min.", "r²SCAN single point, 2 runs (10 atoms): 14 s (900 k-points) and 14 s (162 k-points) on 4 vCPUs (Intel Xeon).", "Together these used 5.7 vCPU-hours.", "Its runs, timed or not, include those on the perfect crystal."]}}